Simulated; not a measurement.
{"formula": "NaMg2V3O10", "space_group": "P-1", "property": "Bader charges", "method": {"name": "r²SCAN, with Bader's analysis of the density", "program": "our DFT code", "known_error": "In our tests on over 100 crystals, our DFT code's and VASP's mean charges of an element differed by 0.01 e in the median, and by about 0.3 e at most, in perchlorates, where our DFT code's match a calculation with all the electrons."}, "notes": ["Sites are numbered by element in the order of the structure's list, and are given only where an element's atoms differ by 0.05 e or more.", "A Bader charge is not an oxidation state: in a salt it's usually smaller, and in an alloy it also counts how the atoms share the space.", "Our own script averages the atoms' charges, and gives any maximum of the density on a bond between two like atoms of a non-metal or metalloid to those atoms.", "The remaining notes are on the crystal's structure and ground state.", "In a chromate or an alkali metal's vanadate, the gap in r²SCAN can be too wide, as four were by 15 to 23% in our tests."], "values": {"mean_charges_e": {"Na": 0.91, "Mg": 1.78, "V": 2.28, "O": -1.13}, "charges_of_unlike_sites_e": {"O1": -1.04, "O2": -1.04, "O3": -1.08, "O4": -1.17, "O5": -1.19, "O6": -1.22, "O7": -1.17, "O8": -1.11, "O9": -1.2, "O10": -1.09}, "mean_basin_volumes_Å3": {"Na": 9.2, "Mg": 4.7, "V": 7.4, "O": 15.9}}, "structure": {"cell": {"a": 6.735, "b": 6.76, "c": 9.597, "alpha": 104.83, "beta": 100.33, "gamma": 101.78}, "sites": [["Na", "2i", 0.1447, 0.0206, 0.3678], ["Mg", "2i", 0.2559, 0.4302, 0.7049], ["Mg", "2i", 0.2915, 0.8159, 0.9819], ["V", "2i", 0.2685, 0.3375, 0.0455], ["V", "2i", 0.2729, 0.5727, 0.3861], ["V", "2i", 0.3866, 0.9508, 0.6906], ["O", "2i", 0.0224, 0.2406, 0.0411], ["O", "2i", 0.0582, 0.6345, 0.322], ["O", "2i", 0.2231, 0.3963, 0.4764], ["O", "2i", 0.2267, 0.105, 0.6531], ["O", "2i", 0.2734, 0.7568, 0.7558], ["O", "2i", 0.2871, 0.4964, 0.9333], ["O", "2i", 0.371, 0.1318, 0.9871], ["O", "2i", 0.372, 0.9117, 0.2094], ["O", "2i", 0.4038, 0.481, 0.2429], ["O", "2i", 0.4339, 0.8068, 0.5189]], "relaxed_in": "r²SCAN", "starting_structure": "a measured one from the Crystallography Open Database"}, "ground_state": {"method": "r²SCAN", "program": "our DFT code", "energy_above_hull_meV_per_atom": 0, "magnetic_order": "none"}, "run_times": {"this_property": ["Our DFT code, r²SCAN single point with Bader charges (32 atoms, 120 k-points): 30 s on 16 vCPUs (AMD EPYC)."]}}